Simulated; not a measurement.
{"formula": "NiPdTe", "space_group": "Pnma", "property": "optical response and colour of a metal", "method": {"name": "r²SCAN", "program": "dft", "known_error": "In our tests on 21 metals, its reflectance near 633 nm missed the measured one by 4 percentage points in the median, but by 19 to 28 in copper, TiN and AuAl₂, and in an earlier test by 38 in VN."}, "notes": ["The spectrum is that of independent particles, without local fields or spin–orbit coupling. The free electrons' damping isn't calculated, but taken as 0.1 eV. The transitions between bands are smeared by 0.1 eV, and their lifetimes, which would smooth peaks and dips, are left out.", "A reflectance is a flat surface's at normal incidence, and the colour is that of its mirror reflection in daylight. They and ε are means over polarisations. The film is free-standing and has that mean ε, and the sunlight is AM1.5G. The sphere is far smaller than the wavelength, and a value for a range is a mean over photon energy.", "The lowest plasmon is taken as the first energy at which ε₁ rises through zero with an ε₂ under 2, or under 5 if that zero is sharp. The strongest peak of energy loss can lie far higher. Over 8 eV ε₁ often grazes zero, so the plasmon can be many eV wide, and another zero could have counted. Its energy hasn't been tested against measurement."], "values": {"unscreened_plasma_energy_of_free_electrons_eV": 3.64, "least_unscreened_plasma_energy_over_polarisations_eV": 3.17, "polarisation_of_plasmon_and_onset": "along b", "lowest_plasmon_eV": 16.7, "interband_onset_eV": null, "reflectance_percent": {"450 nm": 44, "550 nm": 51, "633 nm": 55, "650 nm": 56}, "permittivity_at_633_nm": {"ε1": -4.4, "ε2": 16}, "interband_ε2": {"0.5 eV": 56, "0.75 eV": 40, "1 eV": 39, "1.25 eV": 32, "1.5 eV": 25, "2 eV": 15, "3 eV": 11, "5 eV": 6.3}, "plasmonic_quality_−ε1/ε2_at_633_nm": 0.27, "colour_CIELAB": {"L*": 77, "a*": 2, "b*": 8, "C*": 8}, "sunlight_absorbed_by_an_opaque_piece_percent": 42, "daylight_through_a_10_nm_film_percent": 32, "width_of_hyperbolic_range_eV": 0.0, "absorption_of_a_small_sphere_in_water_um2_per_um3": {"400 to 700 nm": 20, "700 to 1350 nm": 5.2}, "mean_interband_ε2_from_800_to_2500_nm": 37}, "structure": {"cell": {"a": 8.371, "b": 3.802, "c": 6.269}, "sites": [["Ni", "4c", 0.1058, 0.25, 0.011], ["Pd", "4c", 0.4145, 0.25, 0.8464], ["Te", "4c", 0.3441, 0.25, 0.2619]], "relaxed_in": "r²SCAN", "starting_structure": "a calculated one from the Materials Project"}, "ground_state": {"method": "r²SCAN", "program": "dft", "energy_above_hull_meV_per_atom": 28, "magnetic_order": "none"}, "notes_on_the_results": {"notes": ["The DFT code found the electrons' ground state again for the spectrum, with its own PAW datasets, at the structure that an earlier build had relaxed. The spectrum's ε₁ includes, at each photon energy, the part from the empty bands above those that are summed, and from the atoms' cores where their datasets allow that.", "The free electrons' plasma energy is 3.64 eV (3.2 along a, 4.4 along b and 3.2 along c). The plasmon is given for light polarised along b, where the crystal conducts best. That polarisation's ε₁ first rises through zero at 2.63 eV, but with an ε₂ of 12 that is too damped to count as a plasmon. The lowest zero that is sharp, or has little loss, is the plasmon at 16.70 eV.", "For light polarised along b, the ε₂ of the transitions between bands is already over 1 at 0.3 eV, the lowest energy that is looked at, so no onset is given. A clear window, in which it stays under 1 just above the plasmon, is looked for only where the plasmon lies under 5 eV.", "At 633 nm, by axis, ε is −6.5 + 19i along a, −1.4 + 13i along b and −5.1 + 16i along c. Depending on the polarisation, it reflects 60% along a, 49% along b and 57% along c, a contrast of 11 points.", "The absorption of a small sphere of it in water has no strong, clear peak between 0.5 and 5 eV, but rises to 52 μm² per μm³ by 5 eV. The sphere's plasmon needs ε₁ near −3.5 and a small ε₂.", "From 2.73 eV to 4.01 eV, ε₁ is negative for one polarisation and positive for another, and that is the widest of several such stretches. But to count as hyperbolic it has to be larger in size than ε₂ in both, and no such range is 0.05 eV wide. Within that stretch it comes nearest at 3.72 eV, where ε is 0.26 + 9.2i along a, −1.5 + 9.1i along b and 1.3 + 9.3i along c."]}, "run_times": {"this_property": ["r²SCAN single point with independent-particle optics (12 atoms, 320 k-points, 104 empty bands, k·p interpolation between 160 of the k-points): 1.8 min on 16 vCPUs (Intel Xeon)."]}}